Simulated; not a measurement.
{"property": "XPS core-level shifts at a defect", "host": "β-Ga₂O₃", "formula": "Ga2O3", "space_group": "C2/m", "defect": "a vacancy of O next to an interstitial H", "symbol": "v_O–H_i(+1)", "charge": 1, "series": ["Core-level shifts of the host's atoms around an interstitial guest next to a vacancy of O in β-Ga₂O₃"], "method": "Every value is calculated by DFT, and not measured, in the plane-wave PAW program VASP 6.6.1. The cell has 170 sites, on a lattice from r²SCAN in our DFT code, with one mean-value k-point, a cutoff of 410 eV, a finer grid for the density than usual and the PAW files Ga_d_GW, H and O. The start is the lowest state of this charge in an earlier search of many sites, shapes and spins, in r²SCAN and HSE06. Its relaxation is in the meta-GGA r²SCAN, as a closed shell. That state's bonds, charges and core levels are used to choose at most three atoms, within 5.5 Å of the defect. On that structure, r²SCAN, the screened hybrid HSE06 and the GGA PBEsol give each one's binding energy as the difference of two total energies (ΔSCF), without and with a whole core hole. Its electron leaves the cell, the valence electrons relax, and the atoms and the other core electrons are held. The hole has no spin, and there is no spin–orbit coupling. Such an energy holds a constant of the PAW file, so only its shift is given, from a reference in the same supercell. Our own code aligns each cell with the perfect one by its far atoms' core levels, and takes out the potential of a charged defect's images, as Kumagai and Oba's point charges (Phys. Rev. B 89, 195205) in the crystal's calculated static permittivity. Bader charges are from critic2, with the smooth valence density summed in the whole density's basins, so they can differ from all-electron ones. The warm-ups start from neutral atoms' density, which in a charged cell draws a harmless warning from VASP's mixer (BRMIX).", "definitions": "A positive shift is to a higher binding energy. It's that between two peaks of one sample, with one Fermi level, in the limit of few defects. A defect that moves the Fermi level also moves all the peaks together, which isn't counted. A charged defect's own potential is counted, with no screening by free carriers or by a nearby defect of the other sign. The initial-state part is from the Kohn–Sham core level in the ground state, and the screening part is the rest, which is negative where the electrons screen the hole better than at the reference. The final state is the one that an SCF with a closed shell reached, and there are no satellites, widths or intensities. Few atoms lie beside a dilute defect, so a shift doesn't show that its peak could be seen. A small v is a vacancy.", "lab_check": "This method missed its lab check, whose mark was a mean miss of 25%. On 36 shifts of a host's atom with one or two known bonds changed, r²SCAN's mean miss was 0.63 eV, or 56% of the measured shifts' mean size (59% in HSE06 and 52% in PBEsol). Of the 34 that were measured at 0.3 eV or more, it gave 33 the right sign and 1 almost no shift, but it gave the smaller shift of Si–H in silicon the wrong sign. All are lines of O, C, Si, Ge or As, so no metal's line was checked, and none was measured at a lone defect in a bulk crystal. They are of the same bond at a surface, at an interface or in a film, where its strain, screening and charge differ. Our shift was too large in 13 of the 14 where our defect was charged (mostly O–H), and too small in 15 of the 22 where it was neutral. On 6 shifts between two forms of a guest, mostly in heavily doped or implanted samples, r²SCAN's mean miss was 2.55 eV (89%), with every sign right. Most of that miss is from two shifts in SiO₂ between forms of opposite charge, which it made about 2.5 times too large.", "known_error": "In our tests in r²SCAN, a cell about twice as large moved 35 shifts at 16 charged defects by a mean 0.02 eV (1.5% of their mean size) and at most 0.08, and 12 shifts at 6 neutral ones by a mean 0.04 eV (6%) and at most 0.15, at a deep defect in silicon. A cutoff of 600 eV with harder PAW files for the light elements moved 20 shifts by a mean 0.01 eV (0.7%). Like atoms' core levels in the perfect cells differ by up to 0.04 eV, and mostly by under 0.01, so a shift of under 0.1 eV means little. Searching 61 defects again, with three times the random moves, found a lower state at 7 of their 183 stable charges (4%).", "notes": ["The H fills the vacancy, so this is simply H on that site.", "H has no core level."], "lines": [{"line": "Ga 2p", "atom": "Ga2", "which": "the Ga whose bonds the defect changes most, or one of several such, which is on or near a site of its own, 1.6 Å from the nearest part of the defect", "neighbours_in_r²SCAN": "1 H at 1.62 Å and 3 O at 1.84 to 1.86 Å", "Bader_charge_in_r²SCAN_e": 1.74, "against": "the line of Ga on the same kind of site in the perfect crystal", "shift_eV": {"r²SCAN": 0.44, "HSE06": 0.44, "PBEsol": 0.4}, "shift_from_the_mean_line_of_all_its_sites_eV": {"r²SCAN": 0.49, "HSE06": 0.48, "PBEsol": 0.47}, "agreement_between_methods": "The three methods agree on the sign. They span 0.04 eV, or 9% of their mean size.", "parts_in_r²SCAN_eV": {"initial_state": 0.66, "screening": -0.22}, "alignment_and_images_included_in_r²SCAN_eV": 0.26, "reference_sites_in_r²SCAN": [{"is_this_atom's": true, "share": 0.5, "neighbours": "4 O at 1.84 to 1.87 Å", "Bader_charge_e": 1.91, "shift_from_the_mean_eV": 0.04}, {"share": 0.5, "neighbours": "6 O at 1.94 to 2.08 Å", "Bader_charge_e": 2.0, "shift_from_the_mean_eV": -0.04}]}, {"line": "O 1s", "atom": "O5", "which": "of the O at and around the defect, the one with the largest initial-state shift, which is on or near a site of its own, 2.5 Å from the nearest part of the defect", "neighbours_in_r²SCAN": "4 Ga at 1.92 to 2.08 Å", "Bader_charge_in_r²SCAN_e": -1.3, "against": "the line of O on the same kind of site in the perfect crystal", "shift_eV": {"r²SCAN": 0.71, "HSE06": 0.73, "PBEsol": 0.68}, "shift_from_the_mean_line_of_all_its_sites_eV": {"r²SCAN": 0.81, "HSE06": 0.83, "PBEsol": 0.79}, "agreement_between_methods": "The three methods agree on the sign. They span 0.05 eV, or 7% of their mean size.", "parts_in_r²SCAN_eV": {"initial_state": 0.82, "screening": -0.11}, "alignment_and_images_included_in_r²SCAN_eV": 0.26, "reference_sites_in_r²SCAN": [{"is_this_atom's": true, "share": 0.33, "neighbours": "4 Ga at 1.87 to 2.08 Å", "Bader_charge_e": -1.31, "shift_from_the_mean_eV": 0.1}, {"share": 0.33, "neighbours": "3 Ga at 1.84 to 1.94 Å", "Bader_charge_e": -1.3, "shift_from_the_mean_eV": 0.12}, {"share": 0.33, "neighbours": "3 Ga at 1.84 to 1.94 Å", "Bader_charge_e": -1.3, "shift_from_the_mean_eV": -0.22}]}, {"line": "Ga 2p", "atom": "Ga4", "which": "of the Ga at and around the defect, the one with the largest initial-state shift, which is on or near a site of its own, 2.1 Å from the nearest part of the defect", "neighbours_in_r²SCAN": "5 O at 1.90 to 2.02 Å", "Bader_charge_in_r²SCAN_e": 1.94, "against": "the line of Ga on the same kind of site in the perfect crystal", "shift_eV": {"r²SCAN": 0.79, "HSE06": 0.81, "PBEsol": 0.75}, "shift_from_the_mean_line_of_all_its_sites_eV": {"r²SCAN": 0.74, "HSE06": 0.77, "PBEsol": 0.69}, "agreement_between_methods": "The three methods agree on the sign. They span 0.06 eV, or 8% of their mean size.", "parts_in_r²SCAN_eV": {"initial_state": 0.89, "screening": -0.1}, "alignment_and_images_included_in_r²SCAN_eV": 0.26, "reference_sites_in_r²SCAN": [{"share": 0.5, "neighbours": "4 O at 1.84 to 1.87 Å", "Bader_charge_e": 1.91, "shift_from_the_mean_eV": 0.04}, {"is_this_atom's": true, "share": 0.5, "neighbours": "6 O at 1.94 to 2.08 Å", "Bader_charge_e": 2.0, "shift_from_the_mean_eV": -0.04}]}], "structure_in_r²SCAN": {"shape": "One H lies on a 3-fold site of O, with 1 Ga at 1.62 Å. The empty site of O is of kind 3 of 3, which has 3 Ga at 1.84 to 1.94 Å in the perfect crystal.", "largest_force_eV_per_Å": 0.02, "triplet_above_the_closed_shell_at_this_structure_and_k_point_eV": 3.62, "nearest_and_most_shifted_atoms": {"columns": "atom, x, y and z (Å from the defect's middle), Bader charge (e), and initial-state shift (eV; Ga 2p and O 1s) from its own site in the perfect crystal, or for one of the defect's own atoms from its reference", "rows": ["H1 0.016 -0.004 -0.111 -0.46 –", "Ga2 -0.464 0.001 -1.663 +1.74 +0.66", "Ga3 -0.418 -1.646 1.410 +1.94 +0.89", "Ga4 -0.421 1.656 1.417 +1.94 +0.89", "O5 -0.562 0.004 2.577 -1.30 +0.82", "O6 1.477 -1.477 1.903 -1.30 +0.52", "O7 1.477 1.488 1.905 -1.30 +0.51", "O8 -1.473 1.511 -1.936 -1.29 +0.31", "O9 -2.242 -1.504 0.900 -1.29 +0.58", "O10 -1.472 -1.506 -1.949 -1.29 +0.31", "O11 -2.243 1.510 0.903 -1.29 +0.58", "O12 2.356 -1.505 -1.124 -1.30 +0.30", "O13 2.355 1.508 -1.123 -1.30 +0.31", "O14 0.850 -0.001 -2.982 -1.30 +0.26", "O15 -0.028 -3.032 0.134 -1.29 +0.43", "O16 -0.029 3.039 0.139 -1.29 +0.43", "O17 -0.545 3.077 2.726 -1.31 +0.52"]}, "primitive_cell_Å": ["0.0000 3.0398 0.0000", "-1.3888 0.0000 5.6410", "6.1283 -1.5199 0.0022"], "supercell_matrix": [[-2, -2, -1], [-4, 1, 0], [1, -1, -2]], "nearest_image_Å": 12.6}, "run_times": ["r²SCAN relaxation in VASP, with core levels and a triplet's single point (170 atoms): 1,123 s on 16 vCPUs (AMD EPYC).", "r²SCAN relaxation of the perfect cell in VASP, with core levels (170 atoms): 1,010 s on 16 vCPUs (AMD EPYC).", "r²SCAN single point in VASP, and its Bader charges in critic2, 2 runs (170 atoms): 614 to 689 s each on 16 vCPUs (AMD EPYC).", "r²SCAN single points without a core hole and with each, in VASP, from a semilocal warm-up, 3 runs (170 atoms): 1,360 to 2,180 s each on 16 vCPUs (AMD EPYC).", "HSE06 single point without a core hole, in VASP, from a semilocal warm-up, 2 runs (170 atoms): 2,408 to 2,552 s each on 16 vCPUs (AMD EPYC).", "HSE06 single point with a core hole, in VASP, from a semilocal warm-up, 8 runs (170 atoms): 1,807 to 3,554 s each on 16 vCPUs (AMD EPYC, Intel Xeon).", "PBEsol single points without a core hole and with each, in VASP, from a semilocal warm-up, 3 runs (170 atoms): 679 to 1,433 s each on 16 vCPUs (AMD EPYC).", "PBEsol single point without a core hole, in VASP, from a semilocal warm-up (170 atoms): 371 s on 16 vCPUs (AMD EPYC)."]}